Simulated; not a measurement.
{"formula": "Sr3Nb2O7", "space_group": "I4/mmm", "property": "orbital make-up of the electronic states", "method": {"name": "r²SCAN, with Löwdin's projections of the states", "program": "our DFT code", "known_error": "In our tests on 61 crystals, our DFT code and VASP agreed within 0.05 eV on a centre and 1 point on a share nine times in ten, but another choice of orbitals often changes a share by 10 to 60% of itself, and typically moves a centre by 0.1 eV, or by 0.3 for an early metal's d and 0.7 for a metal's p."}, "notes": ["Our DFT code projects the states on free atoms' orbitals, made orthogonal by Löwdin's method, and our own script averages over energy, so counts and shares are approximate.", "A shell's centre is the mean energy of the middle 80% of its filled states, over all its element's atoms, and its marks are the means around their 10% and 90% points. Its count includes its share of the bonds, so a formally empty shell has one too.", "What a shell has below the lowest energy that is counted, as in the 2s bands of N, O and F, is left out, so its count can be short.", "Energies are from the Fermi level, and states are counted down to −12 eV. A shell may have gaps between its marks, so its centre is a mean and needn't be a level. Weight in a distant band can pull a mark far out, and the centre too.", "Densities of states are of both spins, and are converged to about 5%, except beside narrow peaks and in dips. Those at the Fermi level are averaged over about 0.1 eV, so beside a steep edge they take in its tail.", "The rest of the states lies in shells that aren't named, such as most elements' outer s, or in no orbital, as between the atoms. Most metals' empty p shells aren't projected on, so their neighbours' counts and shares take in part of that weight.", "The empty d shell of Sr is projected on for the shares, and not for the counts.", "The d shell of Sr is wide enough to take in part of the neighbours' states, so its weight at the Fermi level can be too high."], "values": {"filled_shells": {"Nb 4d": {"electrons_per_atom": 3.0, "centre_eV": -5.51, "lower_mark_eV": -8.3, "upper_mark_eV": -0.2}, "O 2p": {"electrons_per_atom": 5.1, "centre_eV": -5.84, "lower_mark_eV": -7.8, "upper_mark_eV": -4.4}}, "states_at_the_fermi_level_per_eV_per_atom": 0.21, "mean_states_per_eV_per_atom_in_ranges_from_the_fermi_level": {"−1.5 to 0 eV": 0.11, "−0.3 to 0 eV": 0.27, "0 to 0.3 eV": 0.2, "0 to 1.5 eV": 0.4}, "shares_at_the_fermi_level_percent": {"Nb 4d": 79, "O 2p": 13, "Sr 4d": 6, "the rest": 2}, "states_at_the_fermi_level_per_eV_per_atom_of_its_element": {"Sr 4d": 0.049, "Nb 4d": 1.01, "O 2p": 0.048}}, "structure": {"cell": {"a": 4.022, "c": 20.754}, "sites": [["Sr", "2a", 0, 0, 0], ["Sr", "4e", 0, 0, 0.1862], ["Nb", "4e", 0, 0, 0.4024], ["O", "2b", 0, 0, 0.5], ["O", "4e", 0, 0, 0.3027], ["O", "8g", 0, 0.5, 0.0969]], "relaxed_in": "r²SCAN", "starting_structure": "a calculated one, made by putting other elements into a structure from the Materials Project or the Crystallography Open Database and relaxing it with the learned potential PET-OMat"}, "ground_state": {"method": "r²SCAN", "program": "our DFT code", "energy_above_hull_meV_per_atom": 12, "magnetic_order": "none"}, "notes_on_the_results": {"notes": ["Within 1.5 eV of the Fermi level the density of states, per eV and atom and averaged over about 0.1 eV, is highest (0.62) at +1.40 eV. Unaveraged, it is under 0.002, as in a gap or a very light band, from about −3.88 to −1.23 eV."]}, "run_times": {"this_property": ["Our DFT code, r²SCAN single point with density of states, 2 runs (12 atoms, 9×9×9 k-mesh, 17×17×17 k-mesh for the density of states): 21 to 22 s each on 16 vCPUs (AMD EPYC).", "Of these, the runs added for the analysis of the shells (methods run: r²SCAN) used 5.6 vCPU-minutes.", "Of these, the runs added for the analysis of the Fermi level (methods run: r²SCAN) used 5.9 vCPU-minutes.", "A calculation may also rest on runs that weren't added for it."]}}